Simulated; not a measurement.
{"series": "A molecule breaks one of a surface atom's bonds (the etchant: HCl; the proton's relay: none; the atom's end groups: Cl₂; the atom's bonds to the solid: 2; the earlier steps: 1 × HCl; the kind of bond: one to the solid)", "what_changes": "the surface and its site, and where an atom has unlike bonds the one that breaks", "about": "These values are gathered from the members' own records, and the series may have further members that aren't given here. A pair of members is compared in the methods that have both. The methods disagree on it if two put it in opposite orders, each by more than any stated margin, and it's otherwise too close to tell if one is within that margin. Signs are counted likewise. A percentage is null where the mean size is within the margin. Agreement between methods doesn't show that they're right.", "quantities": [{"quantity": "the barrier from the lowest earlier minimum on the surface to the saddle, in eV", "methods_and_checks": [{"for": ["Ge(100)-(2×1), with one Cl on each dimer atom; site 1; (*Ge)₂GeCl₂; bond to *Ge (a back bond)", "Si(100)-(2×1), with one Cl on each dimer atom; site 1; (*Si)₂SiCl₂; bond to *Si (a back bond)", "Si(111), with one Cl on each top Si atom; site 1; (*Si)₂SiCl₂; bond to *Si (a back bond)", "Si(111), with one H on each top Si atom; site 1; (*Si)₂SiCl₂; bond to *Si (a back bond)", "Si₀.₅Ge₀.₅(100)-(2×1), with one Cl on each dimer atom; site 1; (*Ge)(*Si)SiCl₂; bond to *Ge (a back bond)"], "about": "Plane-wave PAW DFT on slabs in the DFT code, with no zero-point terms. A learned potential proposed the structures, r²SCAN+rVV10 converged them, and any other method is a single point on those. Where 17 saddles from the same search were set against experiments, mostly for small molecules on silicon and metals, r²SCAN+rVV10's energy from the gas was off by 0.38 eV on average (70% of their mean size), and too low in 16. Against seven measured activation energies of eliminations from silanes, halodisilanes and germanes in the gas, r²SCAN+rVV10 with zero-point terms was off by 0.18 eV on average (8%), and missed our mark on the changes between like reactions (0.28 eV off, or about 100% of their mean size). On those molecules ωB97M-V (7%) and CCSD(T) (5%) met our marks. The highest step of one atom's removal didn't predict the measured activation energies of eight whole etches of Si and SiO₂, and missed our mark. Three of those, all by halogens or their atoms, had a stage for which no path to a stable product was found, and the other five were off by 0.8 eV on average (about 80%). RPBE has no dispersion term, so can put a state that dispersion binds, as it does a large adsorbed molecule, far too high. The methods' agreement is therefore also counted without it. A value “on a cluster” is a hybrid's on the slab, corrected to the named method on a cluster that is cut from it, and so isn't independent of that hybrid's."}, {"for": ["Ge(111), with one Cl on each top Ge atom; site 1; (*Ge)₂GeCl₂; bond to *Ge (a back bond)", "Si(100)-(2×1), with one H on each dimer atom; site 1; (*Si)₂SiCl₂; bond to *Si (a back bond)"], "about": "Plane-wave PAW DFT on slabs in the DFT code, with no zero-point terms. A learned potential proposed the structures, r²SCAN+rVV10 converged them, and any other method is a single point on those. Where 17 saddles from the same search were set against experiments, mostly for small molecules on silicon and metals, r²SCAN+rVV10's energy from the gas was off by 0.38 eV on average (70% of their mean size), and too low in 16. Against seven measured activation energies of eliminations from silanes, halodisilanes and germanes in the gas, r²SCAN+rVV10 with zero-point terms was off by 0.18 eV on average (8%), and missed our mark on the changes between like reactions (0.28 eV off, or about 100% of their mean size). On those molecules ωB97M-V (7%) and CCSD(T) (5%) met our marks. The highest step of one atom's removal didn't predict the measured activation energies of eight whole etches of Si and SiO₂, and missed our mark. Three of those, all by halogens or their atoms, had a stage for which no path to a stable product was found, and the other five were off by 0.8 eV on average (about 80%). RPBE has no dispersion term, so can put a state that dispersion binds, as it does a large adsorbed molecule, far too high. The methods' agreement is therefore also counted without it."}], "members": [{"member": "Ge(100)-(2×1), with one Cl on each dimer atom; site 1; (*Ge)₂GeCl₂; bond to *Ge (a back bond)", "note": "Its own record lists a doubt. Its layer is crowded, and the value includes that strain or its relief. ", "r²SCAN+rVV10": 1.49, "HSE06-D3(BJ)": 1.65, "rev-vdW-DF2": 1.28, "RPBE": 1.72, "ωB97M-V on a cluster": 1.89}, {"member": "Ge(111), with one Cl on each top Ge atom; site 1; (*Ge)₂GeCl₂; bond to *Ge (a back bond)", "note": "The reacting atom loses a halogen on the way, so the path doesn't end in the named product. Its layer is crowded, and the value includes that strain or its relief."}, {"member": "Si(100)-(2×1), with one Cl on each dimer atom; site 1; (*Si)₂SiCl₂; bond to *Si (a back bond)", "note": "Its own record lists a doubt. Its layer is crowded, and the value includes that strain or its relief. ", "r²SCAN+rVV10": 1.71, "CCSD(T) on a cluster": 1.97, "HSE06-D3(BJ)": 1.87, "rev-vdW-DF2": 1.59, "RPBE": 2.23, "ωB97M-V": 1.9}, {"member": "Si(100)-(2×1), with one H on each dimer atom; site 1; (*Si)₂SiCl₂; bond to *Si (a back bond)", "note": "Past the highest saddle the etchant's halogen is on another atom, and the named bond is still whole, so that saddle is another bond's."}, {"member": "Si(111), with one Cl on each top Si atom; site 1; (*Si)₂SiCl₂; bond to *Si (a back bond)", "note": "Its own record lists a doubt. Its layer is crowded, and the value includes that strain or its relief.", "r²SCAN+rVV10": 2.73, "CCSD(T) on a cluster": 3.11, "HSE06-D3(BJ)": 2.87, "rev-vdW-DF2": 2.54, "RPBE": 3.07, "ωB97M-V": 3.02}, {"member": "Si(111), with one H on each top Si atom; site 1; (*Si)₂SiCl₂; bond to *Si (a back bond)", "r²SCAN+rVV10": 1.7, "CCSD(T) on a cluster": 2.06, "HSE06-D3(BJ)": 1.88, "rev-vdW-DF2": 1.63, "RPBE": 2.0, "ωB97M-V": 2.01}, {"member": "Si₀.₅Ge₀.₅(100)-(2×1), with one Cl on each dimer atom; site 1; (*Ge)(*Si)SiCl₂; bond to *Ge (a back bond)", "note": "Other bonds changed too, so its value isn't this step's. Its layer is crowded, and the value includes that strain or its relief."}], "agreement": {"margin": 0.03, "all methods but RPBE and ωB97M-V on a cluster and CCSD(T) on a cluster": {"on_each_member's_sign": {"agree": 4, "disagree": 0}, "on_each_pair's_order": {"agree": 5, "disagree": 0, "too_close_to_tell": 1}}, "all methods": {"on_each_member's_sign": {"agree": 4, "disagree": 0}, "on_each_pair's_order": {"agree": 5, "disagree": 1}}, "HSE06-D3(BJ) against r²SCAN+rVV10": {"on_each_member's_sign": {"agree": 4, "disagree": 0}, "on_each_pair's_order": {"agree": 5, "disagree": 0, "too_close_to_tell": 1}, "mean_difference": 0.16, "mean_absolute_difference_as_percent_of_the_mean_size": 8.4, "mean_absolute_difference_in_changes_between_members_as_percent_of_their_mean_size": 3.2}, "rev-vdW-DF2 against r²SCAN+rVV10": {"on_each_member's_sign": {"agree": 4, "disagree": 0}, "on_each_pair's_order": {"agree": 5, "disagree": 0, "too_close_to_tell": 1}, "mean_difference": -0.147, "mean_absolute_difference_as_percent_of_the_mean_size": 7.7, "mean_absolute_difference_in_changes_between_members_as_percent_of_their_mean_size": 13.1}, "ωB97M-V against r²SCAN+rVV10": {"on_each_member's_sign": {"agree": 3, "disagree": 0}, "on_each_pair's_order": {"agree": 2, "disagree": 0, "too_close_to_tell": 1}, "mean_difference": 0.263, "mean_absolute_difference_as_percent_of_the_mean_size": 12.9, "mean_absolute_difference_in_changes_between_members_as_percent_of_their_mean_size": 11.7}, "RPBE against r²SCAN+rVV10": {"on_each_member's_sign": {"agree": 4, "disagree": 0}, "on_each_pair's_order": {"agree": 5, "disagree": 0, "too_close_to_tell": 1}, "mean_difference": 0.347, "mean_absolute_difference_as_percent_of_the_mean_size": 18.2, "mean_absolute_difference_in_changes_between_members_as_percent_of_their_mean_size": 24.4}, "CCSD(T) on a cluster against r²SCAN+rVV10": {"on_each_member's_sign": {"agree": 3, "disagree": 0}, "on_each_pair's_order": {"agree": 2, "disagree": 0, "too_close_to_tell": 1}, "mean_difference": 0.333, "mean_absolute_difference_as_percent_of_the_mean_size": 16.3, "mean_absolute_difference_in_changes_between_members_as_percent_of_their_mean_size": 11.7}}}, {"quantity": "the largest rise on the whole way from the reactants to the products, any desorption included, in eV", "methods_and_checks": [{"for": ["Ge(100)-(2×1), with one Cl on each dimer atom; site 1; (*Ge)₂GeCl₂; bond to *Ge (a back bond)", "Si(100)-(2×1), with one Cl on each dimer atom; site 1; (*Si)₂SiCl₂; bond to *Si (a back bond)", "Si(111), with one Cl on each top Si atom; site 1; (*Si)₂SiCl₂; bond to *Si (a back bond)", "Si(111), with one H on each top Si atom; site 1; (*Si)₂SiCl₂; bond to *Si (a back bond)", "Si₀.₅Ge₀.₅(100)-(2×1), with one Cl on each dimer atom; site 1; (*Ge)(*Si)SiCl₂; bond to *Ge (a back bond)"], "about": "Plane-wave PAW DFT on slabs in the DFT code, with no zero-point terms. A learned potential proposed the structures, r²SCAN+rVV10 converged them, and any other method is a single point on those. Where 17 saddles from the same search were set against experiments, mostly for small molecules on silicon and metals, r²SCAN+rVV10's energy from the gas was off by 0.38 eV on average (70% of their mean size), and too low in 16. Against seven measured activation energies of eliminations from silanes, halodisilanes and germanes in the gas, r²SCAN+rVV10 with zero-point terms was off by 0.18 eV on average (8%), and missed our mark on the changes between like reactions (0.28 eV off, or about 100% of their mean size). On those molecules ωB97M-V (7%) and CCSD(T) (5%) met our marks. The highest step of one atom's removal didn't predict the measured activation energies of eight whole etches of Si and SiO₂, and missed our mark. Three of those, all by halogens or their atoms, had a stage for which no path to a stable product was found, and the other five were off by 0.8 eV on average (about 80%). RPBE has no dispersion term, so can put a state that dispersion binds, as it does a large adsorbed molecule, far too high. The methods' agreement is therefore also counted without it. A value “on a cluster” is a hybrid's on the slab, corrected to the named method on a cluster that is cut from it, and so isn't independent of that hybrid's."}, {"for": ["Ge(111), with one Cl on each top Ge atom; site 1; (*Ge)₂GeCl₂; bond to *Ge (a back bond)", "Si(100)-(2×1), with one H on each dimer atom; site 1; (*Si)₂SiCl₂; bond to *Si (a back bond)"], "about": "Plane-wave PAW DFT on slabs in the DFT code, with no zero-point terms. A learned potential proposed the structures, r²SCAN+rVV10 converged them, and any other method is a single point on those. Where 17 saddles from the same search were set against experiments, mostly for small molecules on silicon and metals, r²SCAN+rVV10's energy from the gas was off by 0.38 eV on average (70% of their mean size), and too low in 16. Against seven measured activation energies of eliminations from silanes, halodisilanes and germanes in the gas, r²SCAN+rVV10 with zero-point terms was off by 0.18 eV on average (8%), and missed our mark on the changes between like reactions (0.28 eV off, or about 100% of their mean size). On those molecules ωB97M-V (7%) and CCSD(T) (5%) met our marks. The highest step of one atom's removal didn't predict the measured activation energies of eight whole etches of Si and SiO₂, and missed our mark. Three of those, all by halogens or their atoms, had a stage for which no path to a stable product was found, and the other five were off by 0.8 eV on average (about 80%). RPBE has no dispersion term, so can put a state that dispersion binds, as it does a large adsorbed molecule, far too high. The methods' agreement is therefore also counted without it."}], "members": [{"member": "Ge(100)-(2×1), with one Cl on each dimer atom; site 1; (*Ge)₂GeCl₂; bond to *Ge (a back bond)", "note": "Its own record lists a doubt. Its layer is crowded, and the value includes that strain or its relief. ", "r²SCAN+rVV10": 1.49, "HSE06-D3(BJ)": 1.65, "rev-vdW-DF2": 1.28, "RPBE": 1.78, "ωB97M-V on a cluster": 1.89}, {"member": "Ge(111), with one Cl on each top Ge atom; site 1; (*Ge)₂GeCl₂; bond to *Ge (a back bond)", "note": "The reacting atom loses a halogen on the way, so the path doesn't end in the named product. Its layer is crowded, and the value includes that strain or its relief."}, {"member": "Si(100)-(2×1), with one Cl on each dimer atom; site 1; (*Si)₂SiCl₂; bond to *Si (a back bond)", "note": "Its own record lists a doubt. Its layer is crowded, and the value includes that strain or its relief. ", "r²SCAN+rVV10": 1.71, "CCSD(T) on a cluster": 1.97, "HSE06-D3(BJ)": 1.87, "rev-vdW-DF2": 1.59, "RPBE": 2.29, "ωB97M-V": 1.9}, {"member": "Si(100)-(2×1), with one H on each dimer atom; site 1; (*Si)₂SiCl₂; bond to *Si (a back bond)", "note": "Past the highest saddle the etchant's halogen is on another atom, and the named bond is still whole, so that saddle is another bond's."}, {"member": "Si(111), with one Cl on each top Si atom; site 1; (*Si)₂SiCl₂; bond to *Si (a back bond)", "note": "Its own record lists a doubt. Its layer is crowded, and the value includes that strain or its relief.", "r²SCAN+rVV10": 2.73, "CCSD(T) on a cluster": 3.11, "HSE06-D3(BJ)": 2.87, "rev-vdW-DF2": 2.54, "RPBE": 3.12, "ωB97M-V": 3.02}, {"member": "Si(111), with one H on each top Si atom; site 1; (*Si)₂SiCl₂; bond to *Si (a back bond)", "r²SCAN+rVV10": 1.7, "CCSD(T) on a cluster": 2.06, "HSE06-D3(BJ)": 1.88, "rev-vdW-DF2": 1.63, "RPBE": 2.0, "ωB97M-V": 2.01}, {"member": "Si₀.₅Ge₀.₅(100)-(2×1), with one Cl on each dimer atom; site 1; (*Ge)(*Si)SiCl₂; bond to *Ge (a back bond)", "note": "Other bonds changed too, so its value isn't this step's. Its layer is crowded, and the value includes that strain or its relief."}], "agreement": {"margin": 0.03, "all methods but RPBE and ωB97M-V on a cluster and CCSD(T) on a cluster": {"on_each_member's_sign": {"agree": 4, "disagree": 0}, "on_each_pair's_order": {"agree": 5, "disagree": 0, "too_close_to_tell": 1}}, "all methods": {"on_each_member's_sign": {"agree": 4, "disagree": 0}, "on_each_pair's_order": {"agree": 5, "disagree": 1}}, "HSE06-D3(BJ) against r²SCAN+rVV10": {"on_each_member's_sign": {"agree": 4, "disagree": 0}, "on_each_pair's_order": {"agree": 5, "disagree": 0, "too_close_to_tell": 1}, "mean_difference": 0.16, "mean_absolute_difference_as_percent_of_the_mean_size": 8.4, "mean_absolute_difference_in_changes_between_members_as_percent_of_their_mean_size": 3.2}, "rev-vdW-DF2 against r²SCAN+rVV10": {"on_each_member's_sign": {"agree": 4, "disagree": 0}, "on_each_pair's_order": {"agree": 5, "disagree": 0, "too_close_to_tell": 1}, "mean_difference": -0.147, "mean_absolute_difference_as_percent_of_the_mean_size": 7.7, "mean_absolute_difference_in_changes_between_members_as_percent_of_their_mean_size": 13.1}, "ωB97M-V against r²SCAN+rVV10": {"on_each_member's_sign": {"agree": 3, "disagree": 0}, "on_each_pair's_order": {"agree": 2, "disagree": 0, "too_close_to_tell": 1}, "mean_difference": 0.263, "mean_absolute_difference_as_percent_of_the_mean_size": 12.9, "mean_absolute_difference_in_changes_between_members_as_percent_of_their_mean_size": 11.7}, "RPBE against r²SCAN+rVV10": {"on_each_member's_sign": {"agree": 4, "disagree": 0}, "on_each_pair's_order": {"agree": 5, "disagree": 0, "too_close_to_tell": 1}, "mean_difference": 0.39, "mean_absolute_difference_as_percent_of_the_mean_size": 20.4, "mean_absolute_difference_in_changes_between_members_as_percent_of_their_mean_size": 25.7}, "CCSD(T) on a cluster against r²SCAN+rVV10": {"on_each_member's_sign": {"agree": 3, "disagree": 0}, "on_each_pair's_order": {"agree": 2, "disagree": 0, "too_close_to_tell": 1}, "mean_difference": 0.333, "mean_absolute_difference_as_percent_of_the_mean_size": 16.3, "mean_absolute_difference_in_changes_between_members_as_percent_of_their_mean_size": 11.7}}}, {"quantity": "the saddle's energy from the gas, in eV", "methods_and_checks": [{"for": ["Ge(100)-(2×1), with one Cl on each dimer atom; site 1; (*Ge)₂GeCl₂; bond to *Ge (a back bond)", "Si(100)-(2×1), with one Cl on each dimer atom; site 1; (*Si)₂SiCl₂; bond to *Si (a back bond)", "Si(111), with one Cl on each top Si atom; site 1; (*Si)₂SiCl₂; bond to *Si (a back bond)", "Si(111), with one H on each top Si atom; site 1; (*Si)₂SiCl₂; bond to *Si (a back bond)", "Si₀.₅Ge₀.₅(100)-(2×1), with one Cl on each dimer atom; site 1; (*Ge)(*Si)SiCl₂; bond to *Ge (a back bond)"], "about": "Plane-wave PAW DFT on slabs in the DFT code, with no zero-point terms. A learned potential proposed the structures, r²SCAN+rVV10 converged them, and any other method is a single point on those. Where 17 saddles from the same search were set against experiments, mostly for small molecules on silicon and metals, r²SCAN+rVV10's energy from the gas was off by 0.38 eV on average (70% of their mean size), and too low in 16. Against seven measured activation energies of eliminations from silanes, halodisilanes and germanes in the gas, r²SCAN+rVV10 with zero-point terms was off by 0.18 eV on average (8%), and missed our mark on the changes between like reactions (0.28 eV off, or about 100% of their mean size). On those molecules ωB97M-V (7%) and CCSD(T) (5%) met our marks. The highest step of one atom's removal didn't predict the measured activation energies of eight whole etches of Si and SiO₂, and missed our mark. Three of those, all by halogens or their atoms, had a stage for which no path to a stable product was found, and the other five were off by 0.8 eV on average (about 80%). RPBE has no dispersion term, so can put a state that dispersion binds, as it does a large adsorbed molecule, far too high. The methods' agreement is therefore also counted without it. A value “on a cluster” is a hybrid's on the slab, corrected to the named method on a cluster that is cut from it, and so isn't independent of that hybrid's."}, {"for": ["Ge(111), with one Cl on each top Ge atom; site 1; (*Ge)₂GeCl₂; bond to *Ge (a back bond)", "Si(100)-(2×1), with one H on each dimer atom; site 1; (*Si)₂SiCl₂; bond to *Si (a back bond)"], "about": "Plane-wave PAW DFT on slabs in the DFT code, with no zero-point terms. A learned potential proposed the structures, r²SCAN+rVV10 converged them, and any other method is a single point on those. Where 17 saddles from the same search were set against experiments, mostly for small molecules on silicon and metals, r²SCAN+rVV10's energy from the gas was off by 0.38 eV on average (70% of their mean size), and too low in 16. Against seven measured activation energies of eliminations from silanes, halodisilanes and germanes in the gas, r²SCAN+rVV10 with zero-point terms was off by 0.18 eV on average (8%), and missed our mark on the changes between like reactions (0.28 eV off, or about 100% of their mean size). On those molecules ωB97M-V (7%) and CCSD(T) (5%) met our marks. The highest step of one atom's removal didn't predict the measured activation energies of eight whole etches of Si and SiO₂, and missed our mark. Three of those, all by halogens or their atoms, had a stage for which no path to a stable product was found, and the other five were off by 0.8 eV on average (about 80%). RPBE has no dispersion term, so can put a state that dispersion binds, as it does a large adsorbed molecule, far too high. The methods' agreement is therefore also counted without it."}], "members": [{"member": "Ge(100)-(2×1), with one Cl on each dimer atom; site 1; (*Ge)₂GeCl₂; bond to *Ge (a back bond)", "note": "Its own record lists a doubt. Its layer is crowded, and the value includes that strain or its relief. ", "r²SCAN+rVV10": 1.3, "HSE06-D3(BJ)": 1.45, "rev-vdW-DF2": 1.11, "RPBE": 1.78, "ωB97M-V on a cluster": 1.71}, {"member": "Ge(111), with one Cl on each top Ge atom; site 1; (*Ge)₂GeCl₂; bond to *Ge (a back bond)", "note": "The reacting atom loses a halogen on the way, so the path doesn't end in the named product. Its layer is crowded, and the value includes that strain or its relief."}, {"member": "Si(100)-(2×1), with one Cl on each dimer atom; site 1; (*Si)₂SiCl₂; bond to *Si (a back bond)", "note": "Its own record lists a doubt. Its layer is crowded, and the value includes that strain or its relief. ", "r²SCAN+rVV10": 1.51, "CCSD(T) on a cluster": 1.79, "HSE06-D3(BJ)": 1.68, "rev-vdW-DF2": 1.42, "RPBE": 2.29, "ωB97M-V": 1.72}, {"member": "Si(100)-(2×1), with one H on each dimer atom; site 1; (*Si)₂SiCl₂; bond to *Si (a back bond)", "note": "Past the highest saddle the etchant's halogen is on another atom, and the named bond is still whole, so that saddle is another bond's."}, {"member": "Si(111), with one Cl on each top Si atom; site 1; (*Si)₂SiCl₂; bond to *Si (a back bond)", "note": "Its own record lists a doubt. Its layer is crowded, and the value includes that strain or its relief.", "r²SCAN+rVV10": 2.57, "CCSD(T) on a cluster": 2.95, "HSE06-D3(BJ)": 2.69, "rev-vdW-DF2": 2.39, "RPBE": 3.12, "ωB97M-V": 2.86}, {"member": "Si(111), with one H on each top Si atom; site 1; (*Si)₂SiCl₂; bond to *Si (a back bond)", "r²SCAN+rVV10": 1.5, "CCSD(T) on a cluster": 1.87, "HSE06-D3(BJ)": 1.63, "rev-vdW-DF2": 1.42, "RPBE": 2.02, "ωB97M-V": 1.81}, {"member": "Si₀.₅Ge₀.₅(100)-(2×1), with one Cl on each dimer atom; site 1; (*Ge)(*Si)SiCl₂; bond to *Ge (a back bond)", "note": "Other bonds changed too, so its value isn't this step's. Its layer is crowded, and the value includes that strain or its relief."}], "agreement": {"margin": 0.03, "all methods but RPBE and ωB97M-V on a cluster and CCSD(T) on a cluster": {"on_each_member's_sign": {"agree": 4, "disagree": 0}, "on_each_pair's_order": {"agree": 5, "disagree": 1}}, "all methods": {"on_each_member's_sign": {"agree": 4, "disagree": 0}, "on_each_pair's_order": {"agree": 5, "disagree": 1}}, "HSE06-D3(BJ) against r²SCAN+rVV10": {"on_each_member's_sign": {"agree": 4, "disagree": 0}, "on_each_pair's_order": {"agree": 5, "disagree": 0, "too_close_to_tell": 1}, "mean_difference": 0.142, "mean_absolute_difference_as_percent_of_the_mean_size": 8.3, "mean_absolute_difference_in_changes_between_members_as_percent_of_their_mean_size": 4.5}, "rev-vdW-DF2 against r²SCAN+rVV10": {"on_each_member's_sign": {"agree": 4, "disagree": 0}, "on_each_pair's_order": {"agree": 5, "disagree": 0, "too_close_to_tell": 1}, "mean_difference": -0.135, "mean_absolute_difference_as_percent_of_the_mean_size": 7.8, "mean_absolute_difference_in_changes_between_members_as_percent_of_their_mean_size": 11.0}, "ωB97M-V against r²SCAN+rVV10": {"on_each_member's_sign": {"agree": 3, "disagree": 0}, "on_each_pair's_order": {"agree": 2, "disagree": 0, "too_close_to_tell": 1}, "mean_difference": 0.27, "mean_absolute_difference_as_percent_of_the_mean_size": 14.5, "mean_absolute_difference_in_changes_between_members_as_percent_of_their_mean_size": 9.3}, "RPBE against r²SCAN+rVV10": {"on_each_member's_sign": {"agree": 4, "disagree": 0}, "on_each_pair's_order": {"agree": 5, "disagree": 0, "too_close_to_tell": 1}, "mean_difference": 0.583, "mean_absolute_difference_as_percent_of_the_mean_size": 33.9, "mean_absolute_difference_in_changes_between_members_as_percent_of_their_mean_size": 24.3}, "CCSD(T) on a cluster against r²SCAN+rVV10": {"on_each_member's_sign": {"agree": 3, "disagree": 0}, "on_each_pair's_order": {"agree": 2, "disagree": 0, "too_close_to_tell": 1}, "mean_difference": 0.343, "mean_absolute_difference_as_percent_of_the_mean_size": 18.5, "mean_absolute_difference_in_changes_between_members_as_percent_of_their_mean_size": 9.3}}}, {"quantity": "the adsorption energy, in eV", "methods_and_checks": [{"for": ["Ge(100)-(2×1), with one Cl on each dimer atom; site 1; (*Ge)₂GeCl₂; bond to *Ge (a back bond)", "Si(100)-(2×1), with one Cl on each dimer atom; site 1; (*Si)₂SiCl₂; bond to *Si (a back bond)", "Si(111), with one Cl on each top Si atom; site 1; (*Si)₂SiCl₂; bond to *Si (a back bond)", "Si(111), with one H on each top Si atom; site 1; (*Si)₂SiCl₂; bond to *Si (a back bond)", "Si₀.₅Ge₀.₅(100)-(2×1), with one Cl on each dimer atom; site 1; (*Ge)(*Si)SiCl₂; bond to *Ge (a back bond)"], "about": "Plane-wave PAW DFT on slabs in the DFT code, with no zero-point terms. A learned potential proposed the structures, r²SCAN+rVV10 converged them, and any other method is a single point on those. Where 17 saddles from the same search were set against experiments, mostly for small molecules on silicon and metals, r²SCAN+rVV10's energy from the gas was off by 0.38 eV on average (70% of their mean size), and too low in 16. Against seven measured activation energies of eliminations from silanes, halodisilanes and germanes in the gas, r²SCAN+rVV10 with zero-point terms was off by 0.18 eV on average (8%), and missed our mark on the changes between like reactions (0.28 eV off, or about 100% of their mean size). On those molecules ωB97M-V (7%) and CCSD(T) (5%) met our marks. The highest step of one atom's removal didn't predict the measured activation energies of eight whole etches of Si and SiO₂, and missed our mark. Three of those, all by halogens or their atoms, had a stage for which no path to a stable product was found, and the other five were off by 0.8 eV on average (about 80%). RPBE has no dispersion term, so can put a state that dispersion binds, as it does a large adsorbed molecule, far too high. The methods' agreement is therefore also counted without it. A value “on a cluster” is a hybrid's on the slab, corrected to the named method on a cluster that is cut from it, and so isn't independent of that hybrid's."}, {"for": ["Ge(111), with one Cl on each top Ge atom; site 1; (*Ge)₂GeCl₂; bond to *Ge (a back bond)", "Si(100)-(2×1), with one H on each dimer atom; site 1; (*Si)₂SiCl₂; bond to *Si (a back bond)"], "about": "Plane-wave PAW DFT on slabs in the DFT code, with no zero-point terms. A learned potential proposed the structures, r²SCAN+rVV10 converged them, and any other method is a single point on those. Where 17 saddles from the same search were set against experiments, mostly for small molecules on silicon and metals, r²SCAN+rVV10's energy from the gas was off by 0.38 eV on average (70% of their mean size), and too low in 16. Against seven measured activation energies of eliminations from silanes, halodisilanes and germanes in the gas, r²SCAN+rVV10 with zero-point terms was off by 0.18 eV on average (8%), and missed our mark on the changes between like reactions (0.28 eV off, or about 100% of their mean size). On those molecules ωB97M-V (7%) and CCSD(T) (5%) met our marks. The highest step of one atom's removal didn't predict the measured activation energies of eight whole etches of Si and SiO₂, and missed our mark. Three of those, all by halogens or their atoms, had a stage for which no path to a stable product was found, and the other five were off by 0.8 eV on average (about 80%). RPBE has no dispersion term, so can put a state that dispersion binds, as it does a large adsorbed molecule, far too high. The methods' agreement is therefore also counted without it."}], "members": [{"member": "Ge(100)-(2×1), with one Cl on each dimer atom; site 1; (*Ge)₂GeCl₂; bond to *Ge (a back bond)", "note": "Its own record lists a doubt. Its layer is crowded, and the value includes that strain or its relief. ", "r²SCAN+rVV10": -0.19, "HSE06-D3(BJ)": -0.2, "rev-vdW-DF2": -0.17, "RPBE": 0.06, "ωB97M-V on a cluster": -0.18}, {"member": "Ge(111), with one Cl on each top Ge atom; site 1; (*Ge)₂GeCl₂; bond to *Ge (a back bond)", "note": "Its own record lists a doubt. Its path starts with one bond already parted, for which no saddle was located. Its layer is crowded, and the value includes that strain or its relief.", "r²SCAN+rVV10": -0.17, "HSE06-D3(BJ)": -0.18, "rev-vdW-DF2": -0.15, "RPBE": 0.04}, {"member": "Si(100)-(2×1), with one Cl on each dimer atom; site 1; (*Si)₂SiCl₂; bond to *Si (a back bond)", "note": "Its own record lists a doubt. Its layer is crowded, and the value includes that strain or its relief. ", "r²SCAN+rVV10": -0.19, "CCSD(T) on a cluster": -0.18, "HSE06-D3(BJ)": -0.2, "rev-vdW-DF2": -0.17, "RPBE": 0.05, "ωB97M-V": -0.18}, {"member": "Si(100)-(2×1), with one H on each dimer atom; site 1; (*Si)₂SiCl₂; bond to *Si (a back bond)", "note": "Its own record lists a doubt.", "r²SCAN+rVV10": -0.16, "HSE06-D3(BJ)": -0.21, "rev-vdW-DF2": -0.18, "RPBE": 0.01, "ωB97M-V": -0.16}, {"member": "Si(111), with one Cl on each top Si atom; site 1; (*Si)₂SiCl₂; bond to *Si (a back bond)", "note": "Its own record lists a doubt. Its layer is crowded, and the value includes that strain or its relief.", "r²SCAN+rVV10": -0.16, "CCSD(T) on a cluster": -0.15, "HSE06-D3(BJ)": -0.17, "rev-vdW-DF2": -0.15, "RPBE": 0.04, "ωB97M-V": -0.15}, {"member": "Si(111), with one H on each top Si atom; site 1; (*Si)₂SiCl₂; bond to *Si (a back bond)", "r²SCAN+rVV10": -0.21, "CCSD(T) on a cluster": -0.19, "HSE06-D3(BJ)": -0.25, "rev-vdW-DF2": -0.21, "RPBE": 0.02, "ωB97M-V": -0.2}, {"member": "Si₀.₅Ge₀.₅(100)-(2×1), with one Cl on each dimer atom; site 1; (*Ge)(*Si)SiCl₂; bond to *Ge (a back bond)", "note": "Its own record lists a doubt. Its layer is crowded, and the value includes that strain or its relief. ", "r²SCAN+rVV10": -0.17, "HSE06-D3(BJ)": -0.19, "rev-vdW-DF2": -0.16, "RPBE": 0.08, "ωB97M-V on a cluster": -0.17}], "agreement": {"margin": 0.03, "all methods but RPBE and ωB97M-V on a cluster and CCSD(T) on a cluster": {"on_each_member's_sign": {"agree": 7, "disagree": 0}, "on_each_pair's_order": {"agree": 3, "disagree": 0, "too_close_to_tell": 18}}, "all methods": {"on_each_member's_sign": {"agree": 0, "disagree": 5, "too_close_to_tell": 2}, "on_each_pair's_order": {"agree": 1, "disagree": 0, "too_close_to_tell": 20}}, "HSE06-D3(BJ) against r²SCAN+rVV10": {"on_each_member's_sign": {"agree": 7, "disagree": 0}, "on_each_pair's_order": {"agree": 4, "disagree": 0, "too_close_to_tell": 17}, "mean_difference": -0.0214, "mean_absolute_difference_as_percent_of_the_mean_size": 12.0, "mean_absolute_difference_in_changes_between_members_as_percent_of_their_mean_size": null}, "rev-vdW-DF2 against r²SCAN+rVV10": {"on_each_member's_sign": {"agree": 7, "disagree": 0}, "on_each_pair's_order": {"agree": 3, "disagree": 0, "too_close_to_tell": 18}, "mean_difference": 0.00857, "mean_absolute_difference_as_percent_of_the_mean_size": 8.0, "mean_absolute_difference_in_changes_between_members_as_percent_of_their_mean_size": null}, "ωB97M-V against r²SCAN+rVV10": {"on_each_member's_sign": {"agree": 4, "disagree": 0}, "on_each_pair's_order": {"agree": 2, "disagree": 0, "too_close_to_tell": 4}, "mean_difference": 0.0075, "mean_absolute_difference_as_percent_of_the_mean_size": 4.2, "mean_absolute_difference_in_changes_between_members_as_percent_of_their_mean_size": null}, "RPBE against r²SCAN+rVV10": {"on_each_member's_sign": {"agree": 0, "disagree": 5, "too_close_to_tell": 2}, "on_each_pair's_order": {"agree": 1, "disagree": 0, "too_close_to_tell": 20}, "mean_difference": 0.221, "mean_absolute_difference_as_percent_of_the_mean_size": 124.0, "mean_absolute_difference_in_changes_between_members_as_percent_of_their_mean_size": null}, "CCSD(T) on a cluster against r²SCAN+rVV10": {"on_each_member's_sign": {"agree": 3, "disagree": 0}, "on_each_pair's_order": {"agree": 1, "disagree": 0, "too_close_to_tell": 2}, "mean_difference": 0.0133, "mean_absolute_difference_as_percent_of_the_mean_size": 7.1, "mean_absolute_difference_in_changes_between_members_as_percent_of_their_mean_size": 20.0}, "ωB97M-V on a cluster against r²SCAN+rVV10": {"on_each_member's_sign": {"agree": 2, "disagree": 0}, "on_each_pair's_order": {"agree": 0, "disagree": 0, "too_close_to_tell": 1}, "mean_difference": 0.005, "mean_absolute_difference_as_percent_of_the_mean_size": 2.8, "mean_absolute_difference_in_changes_between_members_as_percent_of_their_mean_size": null}}}, {"quantity": "the reaction energy, in eV", "methods_and_checks": [{"for": ["Ge(100)-(2×1), with one Cl on each dimer atom; site 1; (*Ge)₂GeCl₂; bond to *Ge (a back bond)", "Si(100)-(2×1), with one Cl on each dimer atom; site 1; (*Si)₂SiCl₂; bond to *Si (a back bond)", "Si(111), with one Cl on each top Si atom; site 1; (*Si)₂SiCl₂; bond to *Si (a back bond)", "Si(111), with one H on each top Si atom; site 1; (*Si)₂SiCl₂; bond to *Si (a back bond)", "Si₀.₅Ge₀.₅(100)-(2×1), with one Cl on each dimer atom; site 1; (*Ge)(*Si)SiCl₂; bond to *Ge (a back bond)"], "about": "Plane-wave PAW DFT on slabs in the DFT code, with no zero-point terms. A learned potential proposed the structures, r²SCAN+rVV10 converged them, and any other method is a single point on those. Where 17 saddles from the same search were set against experiments, mostly for small molecules on silicon and metals, r²SCAN+rVV10's energy from the gas was off by 0.38 eV on average (70% of their mean size), and too low in 16. Against seven measured activation energies of eliminations from silanes, halodisilanes and germanes in the gas, r²SCAN+rVV10 with zero-point terms was off by 0.18 eV on average (8%), and missed our mark on the changes between like reactions (0.28 eV off, or about 100% of their mean size). On those molecules ωB97M-V (7%) and CCSD(T) (5%) met our marks. The highest step of one atom's removal didn't predict the measured activation energies of eight whole etches of Si and SiO₂, and missed our mark. Three of those, all by halogens or their atoms, had a stage for which no path to a stable product was found, and the other five were off by 0.8 eV on average (about 80%). RPBE has no dispersion term, so can put a state that dispersion binds, as it does a large adsorbed molecule, far too high. The methods' agreement is therefore also counted without it. A value “on a cluster” is a hybrid's on the slab, corrected to the named method on a cluster that is cut from it, and so isn't independent of that hybrid's."}, {"for": ["Ge(111), with one Cl on each top Ge atom; site 1; (*Ge)₂GeCl₂; bond to *Ge (a back bond)", "Si(100)-(2×1), with one H on each dimer atom; site 1; (*Si)₂SiCl₂; bond to *Si (a back bond)"], "about": "Plane-wave PAW DFT on slabs in the DFT code, with no zero-point terms. A learned potential proposed the structures, r²SCAN+rVV10 converged them, and any other method is a single point on those. Where 17 saddles from the same search were set against experiments, mostly for small molecules on silicon and metals, r²SCAN+rVV10's energy from the gas was off by 0.38 eV on average (70% of their mean size), and too low in 16. Against seven measured activation energies of eliminations from silanes, halodisilanes and germanes in the gas, r²SCAN+rVV10 with zero-point terms was off by 0.18 eV on average (8%), and missed our mark on the changes between like reactions (0.28 eV off, or about 100% of their mean size). On those molecules ωB97M-V (7%) and CCSD(T) (5%) met our marks. The highest step of one atom's removal didn't predict the measured activation energies of eight whole etches of Si and SiO₂, and missed our mark. Three of those, all by halogens or their atoms, had a stage for which no path to a stable product was found, and the other five were off by 0.8 eV on average (about 80%). RPBE has no dispersion term, so can put a state that dispersion binds, as it does a large adsorbed molecule, far too high. The methods' agreement is therefore also counted without it."}], "members": [{"member": "Ge(100)-(2×1), with one Cl on each dimer atom; site 1; (*Ge)₂GeCl₂; bond to *Ge (a back bond)", "note": "Its own record lists a doubt. Its layer is crowded, and the value includes that strain or its relief. This value counts from a form of the surface 0.29 eV below the prepared one in r²SCAN+rVV10. In that form Ge52's Cl and H have traded places, and the value includes their changing back. ", "r²SCAN+rVV10": 0.1, "HSE06-D3(BJ)": 0.21, "rev-vdW-DF2": 0.19, "RPBE": 0.75, "ωB97M-V on a cluster": 0.15}, {"member": "Ge(111), with one Cl on each top Ge atom; site 1; (*Ge)₂GeCl₂; bond to *Ge (a back bond)", "note": "Its own record lists a doubt. Its layer is crowded, and the value includes that strain or its relief. It's to the lowest product found, which is at another bond or site than the path.", "r²SCAN+rVV10": 0.3, "HSE06-D3(BJ)": 0.44, "rev-vdW-DF2": 0.31, "RPBE": 0.86}, {"member": "Si(100)-(2×1), with one Cl on each dimer atom; site 1; (*Si)₂SiCl₂; bond to *Si (a back bond)", "note": "Its own record lists a doubt. Its layer is crowded, and the value includes that strain or its relief. This value counts from a form of the surface 0.27 eV below the prepared one in r²SCAN+rVV10. In that form Si52's Cl and H have traded places, and the value includes their changing back. ", "r²SCAN+rVV10": -0.36, "CCSD(T) on a cluster": -0.37, "HSE06-D3(BJ)": -0.22, "rev-vdW-DF2": -0.26, "RPBE": 0.38, "ωB97M-V": -0.47}, {"member": "Si(100)-(2×1), with one H on each dimer atom; site 1; (*Si)₂SiCl₂; bond to *Si (a back bond)", "note": "Its own record lists a doubt. It's to the lowest product found.", "r²SCAN+rVV10": -0.6, "HSE06-D3(BJ)": -0.49, "rev-vdW-DF2": -0.53, "RPBE": -0.16, "ωB97M-V": -0.67}, {"member": "Si(111), with one Cl on each top Si atom; site 1; (*Si)₂SiCl₂; bond to *Si (a back bond)", "note": "Its own record lists a doubt. Its layer is crowded, and the value includes that strain or its relief.", "r²SCAN+rVV10": 0.11, "CCSD(T) on a cluster": 0.1, "HSE06-D3(BJ)": 0.24, "rev-vdW-DF2": 0.15, "RPBE": 0.81, "ωB97M-V": -0.01}, {"member": "Si(111), with one H on each top Si atom; site 1; (*Si)₂SiCl₂; bond to *Si (a back bond)", "r²SCAN+rVV10": -0.46, "CCSD(T) on a cluster": -0.43, "HSE06-D3(BJ)": -0.36, "rev-vdW-DF2": -0.38, "RPBE": -0.02, "ωB97M-V": -0.55}, {"member": "Si₀.₅Ge₀.₅(100)-(2×1), with one Cl on each dimer atom; site 1; (*Ge)(*Si)SiCl₂; bond to *Ge (a back bond)", "note": "Its own record lists a doubt. Its layer is crowded, and the value includes that strain or its relief. It's to the lowest product found. This value counts from a form of the surface 0.33 eV below the prepared one in r²SCAN+rVV10. In that form Ge52's Cl and H have traded places, and the value includes their changing back. ", "r²SCAN+rVV10": -0.06, "HSE06-D3(BJ)": 0.07, "rev-vdW-DF2": 0.08, "RPBE": 0.71, "ωB97M-V on a cluster": -0.04}], "agreement": {"margin": 0.03, "all methods but RPBE and ωB97M-V on a cluster and CCSD(T) on a cluster": {"on_each_member's_sign": {"agree": 5, "disagree": 1, "too_close_to_tell": 1}, "on_each_pair's_order": {"agree": 20, "disagree": 0, "too_close_to_tell": 1}}, "all methods": {"on_each_member's_sign": {"agree": 3, "disagree": 2, "too_close_to_tell": 2}, "on_each_pair's_order": {"agree": 20, "disagree": 1}}, "HSE06-D3(BJ) against r²SCAN+rVV10": {"on_each_member's_sign": {"agree": 6, "disagree": 1}, "on_each_pair's_order": {"agree": 20, "disagree": 0, "too_close_to_tell": 1}, "mean_difference": 0.123, "mean_absolute_difference_as_percent_of_the_mean_size": 43.2, "mean_absolute_difference_in_changes_between_members_as_percent_of_their_mean_size": 4.7}, "rev-vdW-DF2 against r²SCAN+rVV10": {"on_each_member's_sign": {"agree": 6, "disagree": 1}, "on_each_pair's_order": {"agree": 20, "disagree": 0, "too_close_to_tell": 1}, "mean_difference": 0.0757, "mean_absolute_difference_as_percent_of_the_mean_size": 26.6, "mean_absolute_difference_in_changes_between_members_as_percent_of_their_mean_size": 12.3}, "ωB97M-V against r²SCAN+rVV10": {"on_each_member's_sign": {"agree": 3, "disagree": 0, "too_close_to_tell": 1}, "on_each_pair's_order": {"agree": 6, "disagree": 0}, "mean_difference": -0.0975, "mean_absolute_difference_as_percent_of_the_mean_size": 25.5, "mean_absolute_difference_in_changes_between_members_as_percent_of_their_mean_size": 7.6}, "RPBE against r²SCAN+rVV10": {"on_each_member's_sign": {"agree": 4, "disagree": 2, "too_close_to_tell": 1}, "on_each_pair's_order": {"agree": 20, "disagree": 0, "too_close_to_tell": 1}, "mean_difference": 0.614, "mean_absolute_difference_as_percent_of_the_mean_size": 216.1, "mean_absolute_difference_in_changes_between_members_as_percent_of_their_mean_size": 40.2}, "CCSD(T) on a cluster against r²SCAN+rVV10": {"on_each_member's_sign": {"agree": 3, "disagree": 0}, "on_each_pair's_order": {"agree": 3, "disagree": 0}, "mean_difference": 0.00333, "mean_absolute_difference_as_percent_of_the_mean_size": 5.4, "mean_absolute_difference_in_changes_between_members_as_percent_of_their_mean_size": 7.0}, "ωB97M-V on a cluster against r²SCAN+rVV10": {"on_each_member's_sign": {"agree": 2, "disagree": 0}, "on_each_pair's_order": {"agree": 1, "disagree": 0}, "mean_difference": 0.035, "mean_absolute_difference_as_percent_of_the_mean_size": 43.7, "mean_absolute_difference_in_changes_between_members_as_percent_of_their_mean_size": 18.7}}}]}